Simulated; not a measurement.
{"formula": "Ni6RhZn", "space_group": "P4/mmm", "property": "relaxed structure and formation energy", "method": {"name": "r²SCAN", "program": "dft", "known_error": "On magnetic metals in our tests, it missed measured formation enthalpies by 0.08 eV per atom and volumes by 2% on average. Its competing phases and elements may have used any of our builds. Put on one zero, their energies agreed within 0.13 meV per atom in nine of ten, but about one magnetic run in fifty ended in another state."}, "notes": ["A learned potential took the relaxation's first steps, and DFT finished it. No distortion of lower symmetry was looked for, except any that an order of spins or orbitals brings, so the crystal may be unstable against one.", "The hull is built from a list of measured and predicted phases of these elements, in the same method. Most of those were relaxed by a learned potential and then loosely by DFT, which in a few left the potential's cell as it was.", "In our tests the cohesive energies of 22 transition metals missed by 0.4 eV per atom on average, and a compound carries its elements' errors in proportion.", "The states at the Fermi level are averaged over about 0.1 eV.", "A label such as Ni1 counts that element's sites, in the structure's order.", "The formation energy is relative to ferromagnetic fcc Ni, fcc Rh and hcp Zn.", "Our list of phases has no other structure of this formula, so none was compared.", "The calculation leaves out spin–orbit coupling, which is strong on Rh, and can change or remove the moments, and with them the order and any gap.", "r²SCAN can give a metal moments that are too large, or that the real one lacks, and can choose the wrong order."], "values": {"formation_energy_eV_per_atom": -0.061, "energy_above_hull_meV_per_atom": 48, "cohesive_energy_eV_per_atom": 4.41, "band_gap_eV": 0.0, "states_at_fermi_level_per_eV_per_atom": 0.73, "unenhanced_sommerfeld_coefficient_mJ_per_K2_per_mol_of_atoms": 1.72, "density_g_per_cm3": 9.59, "volume_Å3_per_atom": 11.26, "magnetic_order": "ferromagnetic", "kind_of_order_is_decided_in_this_method": true, "net_moment_μB_per_formula_unit": 4.8, "dimensions_of_bonding": 3, "is_polar": false, "nearest_neighbours_Å": {"Ni–Ni": 2.5, "Ni–Zn": 2.5, "Ni–Rh": 2.52}, "neighbours": {"Ni1": "4 Rh at 2.52 Å and 8 Ni at 2.52 Å [cuboctahedron]", "Ni2": "8 Ni at 2.50 Å and 4 Zn at 2.52 Å [cuboctahedron]", "Ni3": "8 Ni (2 at 2.50 and 6 at 2.52 Å), 2 Zn at 2.50 Å and 2 Rh at 2.52 Å [cuboctahedron]", "Rh": "12 Ni at 2.52 Å [cuboctahedron]", "Zn": "12 Ni (8 at 2.50 and 4 at 2.52 Å) [cuboctahedron]"}, "shortest_distances_of_other_pairs_Å": {"Rh–Zn": 3.54, "Rh–Rh": 3.57, "Zn–Zn": 3.57}, "lowest_mixture_of_other_formulas": [{"formula": "Ni", "share_of_atoms": 0.75}, {"formula": "RhZn", "space_group": "Pm-3m", "share_of_atoms": 0.25, "formation_energy_eV_per_atom": -0.436, "structure_is_from": "the Materials Project"}], "energy_above_that_mixture_meV_per_atom": 48}, "structure": {"cell": {"a": 3.567, "c": 7.079}, "sites": [["Ni", "1a", 0, 0, 0], ["Ni", "1b", 0, 0, 0.5], ["Ni", "4i", 0, 0.5, 0.2521], ["Rh", "1c", 0.5, 0.5, 0], ["Zn", "1d", 0.5, 0.5, 0.5]], "relaxed_in": "r²SCAN", "before_relaxation": {"source": "a calculated one from the Alexandria database", "space_group": "P4/mmm", "cell": {"a": 3.605, "c": 7.178}, "sites": [["Ni", "1a", 0, 0, 0], ["Ni", "1b", 0, 0, 0.5], ["Ni", "4i", 0, 0.5, 0.2515], ["Rh", "1c", 0.5, 0.5, 0], ["Zn", "1d", 0.5, 0.5, 0.5]]}}, "run_times": {"relaxation_and_ground_state": ["The learned potential PET-OMat, first guess at the structure, which DFT may not use (8 atoms): 9 s on 4 vCPUs (AMD EPYC).", "r²SCAN single point, 13 runs (8 atoms): from 9 s (100 k-points, spin-polarised) to 47 s (486 k-points, spin-polarised, light settings) on 4 vCPUs (Intel Xeon), summing to 5.8 min.", "r²SCAN relaxation, 2 runs (8 atoms, spin-polarised): 14 s (968 k-points, 4 steps) and 19 s (432 k-points, 5 steps) on 16 vCPUs (Intel Xeon).", "r²SCAN relaxation (8 atoms, 432 k-points, 6 steps): 28 s on 4 vCPUs (Intel Xeon).", "r²SCAN single point with band energies (8 atoms, 968 k-points, bands at 234 k-points, spin-polarised): 18 s on 16 vCPUs (Intel Xeon).", "Together these used 39 vCPU-minutes."]}}